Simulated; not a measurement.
{"series": "Ions by the loss of H from GaH₃₋ₙ(OMe)ₙ, in the gas", "what_changes": "the number of H ligands that OMe replaces, n", "about": "These values are gathered from the members' own records, and the series may have further members that aren't given here. A pair of members is compared in the methods that have both. The methods disagree on it if two put it in opposite orders, each by more than any stated margin, and it's otherwise too close to tell if one is within that margin. Signs are counted likewise. A percentage is null where the mean size is within the margin. Agreement between methods doesn't show that they're right.", "quantities": [{"quantity": "the threshold at 0 K of dissociative attachment, with the electron on what is lost, in eV", "methods_and_checks": ["A threshold is the least energy that an electron has to bring for the parts at rest, with no barrier or resonance calculated, and a negative one means that the step gives out energy. Single points in PySCF, in a triple-zeta basis with diffuse functions (quadruple zeta for CCSD(T)), on ωB97X-D3(BJ) structures, with a shared spin–orbit shift and, unless the value is vertical, zero-point energy. A member may never have been made. Each ion has the lowest form that any start reached. Other isomers weren't searched for, and may lie lower. Thresholds of attachment aren't checked against measurements."], "members": [{"member": "e⁻ + GaH3 → GaH2 + H⁻", "ωB97M-V": 2.64, "PBE0-D3(BJ)": 2.69, "r²SCAN-D4": 2.63, "B2GP-PLYP-D3(BJ)": 2.85, "CCSD(T)": 2.72}, {"member": "e⁻ + GaH2(OMe) → GaH(OMe) + H⁻", "ωB97M-V": 2.6, "PBE0-D3(BJ)": 2.63, "r²SCAN-D4": 2.56, "B2GP-PLYP-D3(BJ)": 2.79, "CCSD(T)": 2.68}, {"member": "e⁻ + GaH(OMe)2 → Ga(OMe)2 + H⁻", "ωB97M-V": 2.63, "PBE0-D3(BJ)": 2.65, "r²SCAN-D4": 2.56, "B2GP-PLYP-D3(BJ)": 2.82, "CCSD(T)": 2.74}], "agreement": {"margin": 0.05, "all methods": {"on_each_member's_sign": {"agree": 3, "disagree": 0}, "on_each_pair's_order": {"agree": 0, "disagree": 0, "too_close_to_tell": 3}}, "PBE0-D3(BJ) against ωB97M-V": {"on_each_member's_sign": {"agree": 3, "disagree": 0}, "on_each_pair's_order": {"agree": 0, "disagree": 0, "too_close_to_tell": 3}, "mean_difference": 0.0333, "mean_absolute_difference_as_percent_of_the_mean_size": 1.3, "mean_absolute_difference_in_changes_between_members_as_percent_of_their_mean_size": null}, "r²SCAN-D4 against ωB97M-V": {"on_each_member's_sign": {"agree": 3, "disagree": 0}, "on_each_pair's_order": {"agree": 0, "disagree": 0, "too_close_to_tell": 3}, "mean_difference": -0.04, "mean_absolute_difference_as_percent_of_the_mean_size": 1.5, "mean_absolute_difference_in_changes_between_members_as_percent_of_their_mean_size": null}, "B2GP-PLYP-D3(BJ) against ωB97M-V": {"on_each_member's_sign": {"agree": 3, "disagree": 0}, "on_each_pair's_order": {"agree": 0, "disagree": 0, "too_close_to_tell": 3}, "mean_difference": 0.197, "mean_absolute_difference_as_percent_of_the_mean_size": 7.5, "mean_absolute_difference_in_changes_between_members_as_percent_of_their_mean_size": null}, "CCSD(T) against ωB97M-V": {"on_each_member's_sign": {"agree": 3, "disagree": 0}, "on_each_pair's_order": {"agree": 0, "disagree": 0, "too_close_to_tell": 3}, "mean_difference": 0.09, "mean_absolute_difference_as_percent_of_the_mean_size": 3.4, "mean_absolute_difference_in_changes_between_members_as_percent_of_their_mean_size": null}}}, {"quantity": "the threshold at 0 K of dissociative ionisation, in eV", "methods_and_checks": ["A threshold is the least energy that an electron has to bring for the parts at rest, with no barrier or resonance calculated, and a negative one means that the step gives out energy. Single points in PySCF, in a triple-zeta basis with diffuse functions (quadruple zeta for CCSD(T)), on ωB97X-D3(BJ) structures, with a shared spin–orbit shift and, unless the value is vertical, zero-point energy. A member may never have been made. Each ion has the lowest form that any start reached. Other isomers weren't searched for, and may lie lower. The check that follows covers only the members that are marked as within it. On 16 measured thresholds of dissociative ionisation (of halomethanes, three hydrides and three carbonyls), ωB97M-V is off by a mean of 0.25 eV (2.1%), which passes the limit of 3% that was set beforehand, as do its trends."], "members": [{"member": "e⁻ + GaH3 → GaH2⁺ + H + 2 e⁻", "ωB97M-V": 10.36, "PBE0-D3(BJ)": 10.32, "r²SCAN-D4": 10.47, "B2GP-PLYP-D3(BJ)": 10.31, "CCSD(T)": 10.44}, {"member": "e⁻ + GaH2(OMe) → GaH(OMe)⁺ + H + 2 e⁻", "ωB97M-V": 10.42, "PBE0-D3(BJ)": 10.34, "r²SCAN-D4": 10.45, "B2GP-PLYP-D3(BJ)": 10.31, "CCSD(T)": 10.46}, {"member": "e⁻ + GaH(OMe)2 → Ga(OMe)2⁺ + H + 2 e⁻", "ωB97M-V": 10.79, "PBE0-D3(BJ)": 10.66, "r²SCAN-D4": 10.75, "B2GP-PLYP-D3(BJ)": 10.64, "CCSD(T)": 10.81}], "agreement": {"margin": 0.05, "all methods": {"on_each_member's_sign": {"agree": 3, "disagree": 0}, "on_each_pair's_order": {"agree": 2, "disagree": 0, "too_close_to_tell": 1}}, "PBE0-D3(BJ) against ωB97M-V": {"on_each_member's_sign": {"agree": 3, "disagree": 0}, "on_each_pair's_order": {"agree": 2, "disagree": 0, "too_close_to_tell": 1}, "mean_difference": -0.0833, "mean_absolute_difference_as_percent_of_the_mean_size": 0.8, "mean_absolute_difference_in_changes_between_members_as_percent_of_their_mean_size": 20.9}, "r²SCAN-D4 against ωB97M-V": {"on_each_member's_sign": {"agree": 3, "disagree": 0}, "on_each_pair's_order": {"agree": 2, "disagree": 0, "too_close_to_tell": 1}, "mean_difference": 0.0333, "mean_absolute_difference_as_percent_of_the_mean_size": 0.6, "mean_absolute_difference_in_changes_between_members_as_percent_of_their_mean_size": 34.9}, "B2GP-PLYP-D3(BJ) against ωB97M-V": {"on_each_member's_sign": {"agree": 3, "disagree": 0}, "on_each_pair's_order": {"agree": 2, "disagree": 0, "too_close_to_tell": 1}, "mean_difference": -0.103, "mean_absolute_difference_as_percent_of_the_mean_size": 1.0, "mean_absolute_difference_in_changes_between_members_as_percent_of_their_mean_size": 23.3}, "CCSD(T) against ωB97M-V": {"on_each_member's_sign": {"agree": 3, "disagree": 0}, "on_each_pair's_order": {"agree": 2, "disagree": 0, "too_close_to_tell": 1}, "mean_difference": 0.0467, "mean_absolute_difference_as_percent_of_the_mean_size": 0.4, "mean_absolute_difference_in_changes_between_members_as_percent_of_their_mean_size": 14.0}}}, {"quantity": "the threshold at 0 K of dissociative attachment, with the electron on what remains, in eV", "methods_and_checks": ["A threshold is the least energy that an electron has to bring for the parts at rest, with no barrier or resonance calculated, and a negative one means that the step gives out energy. Single points in PySCF, in a triple-zeta basis with diffuse functions (quadruple zeta for CCSD(T)), on ωB97X-D3(BJ) structures, with a shared spin–orbit shift and, unless the value is vertical, zero-point energy. A member may never have been made. Each ion has the lowest form that any start reached. Other isomers weren't searched for, and may lie lower. Thresholds of attachment aren't checked against measurements."], "members": [{"member": "e⁻ + GaH3 → GaH2⁻ + H", "ωB97M-V": 2.22, "PBE0-D3(BJ)": 2.16, "r²SCAN-D4": 2.21, "B2GP-PLYP-D3(BJ)": 2.28, "CCSD(T)": 2.25}, {"member": "e⁻ + GaH2(OMe) → GaH(OMe)⁻ + H", "ωB97M-V": 1.81, "PBE0-D3(BJ)": 1.77, "r²SCAN-D4": 1.82, "B2GP-PLYP-D3(BJ)": 1.87, "CCSD(T)": 1.87}, {"member": "e⁻ + GaH(OMe)2 → Ga(OMe)2⁻ + H", "ωB97M-V": 1.14, "PBE0-D3(BJ)": 1.12, "r²SCAN-D4": 1.15, "B2GP-PLYP-D3(BJ)": 1.19, "CCSD(T)": 1.22}], "agreement": {"margin": 0.05, "all methods": {"on_each_member's_sign": {"agree": 3, "disagree": 0}, "on_each_pair's_order": {"agree": 3, "disagree": 0}}, "PBE0-D3(BJ) against ωB97M-V": {"on_each_member's_sign": {"agree": 3, "disagree": 0}, "on_each_pair's_order": {"agree": 3, "disagree": 0}, "mean_difference": -0.04, "mean_absolute_difference_as_percent_of_the_mean_size": 2.3, "mean_absolute_difference_in_changes_between_members_as_percent_of_their_mean_size": 3.7}, "r²SCAN-D4 against ωB97M-V": {"on_each_member's_sign": {"agree": 3, "disagree": 0}, "on_each_pair's_order": {"agree": 3, "disagree": 0}, "mean_difference": 0.00333, "mean_absolute_difference_as_percent_of_the_mean_size": 0.6, "mean_absolute_difference_in_changes_between_members_as_percent_of_their_mean_size": 1.9}, "B2GP-PLYP-D3(BJ) against ωB97M-V": {"on_each_member's_sign": {"agree": 3, "disagree": 0}, "on_each_pair's_order": {"agree": 3, "disagree": 0}, "mean_difference": 0.0567, "mean_absolute_difference_as_percent_of_the_mean_size": 3.3, "mean_absolute_difference_in_changes_between_members_as_percent_of_their_mean_size": 0.9}, "CCSD(T) against ωB97M-V": {"on_each_member's_sign": {"agree": 3, "disagree": 0}, "on_each_pair's_order": {"agree": 3, "disagree": 0}, "mean_difference": 0.0567, "mean_absolute_difference_as_percent_of_the_mean_size": 3.3, "mean_absolute_difference_in_changes_between_members_as_percent_of_their_mean_size": 4.6}}}]}